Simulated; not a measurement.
{"formula": "NbSbO4", "space_group": "Pna2_1", "property": "the electronic and static permittivities, Born charges and optical vibrations at Γ", "method": {"name": "the dielectric response, starting from the crystal as relaxed in r²SCAN+D3", "program": "our DFT code", "run_in": "r²SCAN+D3", "as_run": ["Our DFT code calculated the response to a field and the vibrations at Γ by perturbation theory in r²SCAN+D3, for the relaxed crystal."], "by_quantity": ["birefringence: r²SCAN+D3, of the electrons alone, at long wavelengths; in size", "refractive index: r²SCAN+D3, of the electrons alone, at long wavelengths"], "in_general": "Perturbation theory gives the electronic permittivity and, except in most magnets, the Born charges. Where it can't take the ground state's functional, another stands in. Harmonic vibrations give the ions' part. Against measurements, r²SCAN's electronic permittivity was typically 5% off (HSE06's 2%), at worst 31% high or 66% low, and the top frequency 3%. Across 120 crystals, r²SCAN's static permittivity was typically 4% off below 20, and 21% above. Our DFT code gives the electrons' response and force constants. A repeat uses VASP. Our own scripts take slopes where runs give only forces or Berry phases, impose symmetry and sum rules, find the modes, and apply Gonze and Lee's formulas."}, "notes": ["Our DFT code calculated the response to a field and the vibrations at Γ by perturbation theory in r²SCAN+D3, for the relaxed crystal."], "values": {"electronic_permittivity": 5.73, "static_permittivity": 63.4, "refractive_index": 2.394, "birefringence": 0.052, "lowest_optical_vibration_at_Γ_in_cm⁻¹": 49, "highest_vibration_at_Γ_without_the_longitudinal_shift_in_cm⁻¹": 901, "highest_vibration_at_Γ_with_the_longitudinal_shift_in_cm⁻¹": 912}, "structure": {"cell": {"a": 5.538, "b": 4.891, "c": 11.862}, "sites": [["Nb", "4a", 0.105, 0.0149, 0], ["Sb", "4a", 0.0441, 0.4576, 0.2535], ["O", "4a", 0.0761, 0.6965, 0.4337], ["O", "4a", 0.1459, 0.2136, 0.5372], ["O", "4a", 0.1433, 0.8342, 0.8351], ["O", "4a", 0.1743, 0.168, 0.1452]], "relaxed_in": "r²SCAN+D3", "starting_structure": "a measured one from the Crystallography Open Database"}, "notes_on_the_results": {"notes": ["Electronic permittivity ε∞, with the ions held: 5.74 along a, 5.60 along b and 5.85 along c, with a mean of 5.73. Well below the gap and above the vibrations, the mean gives a refractive index of 2.394, and the birefringence is 0.052.", "Born charges in e, as means over directions: Nb +7.52 (principal values +6.65, +7.63 and +8.27), Sb +4.34 (principal values +3.28, +4.13 and +5.62), O1 −3.19 (principal values −5.60, −2.80 and −1.17), O2 −3.04 (principal values −6.30, −1.49 and −1.32), O3 −2.61 (principal values −3.69, −3.07 and −1.06), O4 −3.03 (principal values −5.48, −2.54 and −1.06). For a shift and a field along c they are +6.95, +5.08, −3.00, −1.49, −3.06 and −4.49.", "Static permittivity, with the ions free and the cell held: 29.1 along a, 43.6 along b and 118 along c, with a mean of 63.4. Of the 57.7 that the ions add to the mean, 17.5 comes from the vibration at 49 cm⁻¹ (kinetic energy 60% Sb, 20% O and 19% Nb) and 12.4 from that at 100 cm⁻¹ (42% O, 32% Sb and 26% Nb). The polar vibrations' mean frequency, weighted by what each adds and taken over inverse squares, is 77 cm⁻¹.", "Optical vibrations at Γ, without the longitudinal shift, run from 49 to 901 cm⁻¹, and number 69. The lowest one's kinetic energy is 60% Sb, 20% O and 19% Nb, and the highest one's 98% O. With the field that a long polar wave brings, the highest frequency in any direction is 912 cm⁻¹."]}, "run_times": {"this_calculation": ["Our DFT code, r²SCAN+D3 DFPT Γ-point phonons, permittivity and Born charges with their ground state (24 atoms, 36 k-points, further k-points of its own for the field's response): 2.4 min on 16 vCPUs (Intel Xeon).", "Our DFT code, r²SCAN+D3 DFPT Γ-point phonons with their ground state (24 atoms, 120 k-points): 5.2 min on 16 vCPUs (AMD EPYC).", "Together these used 2.0 vCPU-hours."]}}